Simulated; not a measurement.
{"formula": "Pb3V2O8", "space_group": "R-3m", "property": "effective masses", "method": {"name": "r²SCAN without spin–orbit coupling or phonons, as the bare bands' conductivity masses, averaged over each edge's carriers at 300 K", "program": "The DFT code and BoltzTraP2 26.3.1"}, "notes": ["A carrier's mass is the harmonic mean over directions.", "The distance to the next band is the least at one k-point, among the states within 0.1 eV of the edge.", "Spin–orbit coupling on its heavy atoms can change the masses markedly.", "Coordinates of k are in the reciprocal axes of the conventional cell.", "The remaining notes are on the crystal's structure and ground state.", "A real form can lie above another if it is made at high pressure or temperature. DFT can also misrank two forms, as r²SCAN puts rutile above anatase, and hcp Co above bcc.", "In our tests on thirteen oxides of pentavalent V, the gap in r²SCAN was from 13% narrower than the measured one to 30% wider, and more often wider.", "With spin–orbit coupling a gap in r²SCAN is usually too narrow, so it needn't be nearer the real one than the gap without."], "caution": "Some of these results are doubtful; see the notes after them.", "structure": {"cell": {"a": 5.7, "c": 20.129}, "sites": [["Pb", "3a", 0, 0, 0], ["Pb", "6c", 0, 0, 0.2015], ["V", "6c", 0, 0, 0.4047], ["O", "6c", 0, 0, 0.3208], ["O", "18h", 0.1643, 0.8357, 0.5669]], "relaxed_in": "r²SCAN", "starting_structure": "a calculated one from the Materials Project"}, "values": {"electron_mass_mₑ": 5.2, "electron_masses_by_direction_mₑ": {"in the ab plane": 5.5, "along c": 4.6}, "electron_density_of_states_mass_mₑ": 12, "effective_density_of_conduction_states_at_300_K_per_cm3": 1e+21, "conduction_bottom_at": "near k = (0.06, 0.03, 0.45)", "distance_to_the_next_conduction_band_eV": 0.0, "hole_mass_mₑ": 2.0, "hole_masses_by_direction_mₑ": {"in the ab plane": 1.6, "along c": 3.4}, "hole_density_of_states_mass_mₑ": 7.3, "effective_density_of_valence_states_at_300_K_per_cm3": 5e+20, "valence_top_at": "near k = (0.14, 0.43, 1)", "distance_to_the_next_valence_band_eV": 0.41}, "ground_state": {"method": "r²SCAN", "program": "dft", "energy_above_hull_meV_per_atom": 22, "magnetic_order": "none"}, "notes_on_the_results": {"notes": ["The conduction band comes within 0.02 eV of its bottom at Γ too.", "HSE06 puts the conduction bottom near k = (0.17, 0.17, 0), so the electrons' masses may differ from these.", "HSE06 puts the valence top at zone-boundary point k = (0, 0.5, 1), so the holes' masses may differ from these.", "The remaining notes are on the crystal's structure and ground state.", "The crystal lies 22 meV per atom above another structure of this formula, one from the Materials Project in space group P2_1/c."], "on_the_method": {"known_error": "We have no test on bands as narrow as its electrons', whose masses depend strongly on the functional, and whose real carriers often hop as small polarons."}}, "run_times": {"this_property": ["r²SCAN single point with band energies, 2 runs (13 atoms, 4×4×4 k-mesh): 7 s (bands at 2 k-points) and 13 s (bands at 40 k-points) on 4 vCPUs (AMD EPYC).", "r²SCAN single point with band energies, 4 runs (13 atoms, 4×4×4 k-mesh): from 7 s (bands at 257 k-points) to 13 s (bands at 320 k-points) on 16 vCPUs (AMD EPYC), summing to 43 s.", "BoltzTraP2, band interpolation and Boltzmann transport (13 atoms, 6 bands, 521 irreducible k-points): 7 s on 4 vCPUs (AMD EPYC).", "Together these used 13 vCPU-minutes."]}}